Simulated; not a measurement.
{"formula": "C2H4N6O4", "space_group": "P-1", "property": "effective masses", "method": {"name": "r²SCAN+rVV10 without spin–orbit coupling or phonons, as the bare bands' conductivity masses, averaged over each edge's carriers at 300 K", "program": "The DFT code and BoltzTraP2 26.3.1"}, "notes": ["A carrier's mass is the harmonic mean over directions.", "The distance to the next band is the least at one k-point, among the states within 0.1 eV of the edge.", "A density-of-states mass gives the effective density of states at 300 K, and can lie under the conductivity mass where a band isn't parabolic.", "Values are capped at 50 mₑ. A heavier mass is only rough, and the interpolation's noise can make it far too light.", "Coordinates of k are in the reciprocal axes of the conventional cell.", "The remaining notes are on the crystal's structure and ground state.", "In a crystal of molecules, the gap in r²SCAN+rVV10 was typically 35 to 45% narrower than by G₀W₀ in our tests."], "caution": "Some of these results are doubtful; see the notes after them.", "values": {"electron_mass_mₑ": 9.9, "electron_masses_by_direction_mₑ": {"at 4° from b": 3.8, "at 10° from the normal to the ab plane": 36, "at 8° from the normal to the bc plane": "over 50"}, "electron_density_of_states_mass_mₑ": 12, "effective_density_of_conduction_states_at_300_K_per_cm3": 1e+21, "conduction_bottom_at": "zone-boundary point k = (0.5, 0, 0)", "distance_to_the_next_conduction_band_eV": 0.0, "hole_mass_mₑ": 47, "hole_masses_by_direction_mₑ": {"at 16° from [1−10]": 27, "at 13° from [101]": "over 50", "at 9° from [11−1]": "over 50"}, "hole_density_of_states_mass_mₑ": 15, "effective_density_of_valence_states_at_300_K_per_cm3": 1.4e+21, "valence_top_at": "zone-boundary point k = (0, 0, 0.5)", "distance_to_the_next_valence_band_eV": 0.02}, "structure": {"cell": {"a": 9.012, "b": 9.263, "c": 9.543, "alpha": 61.87, "beta": 77.89, "gamma": 65.03}, "sites": [["C", "2i", 0.0228, 0.2428, 0.4304], ["C", "2i", 0.0628, 0.6609, 0.4822], ["C", "2i", 0.4494, 0.8358, -0.002], ["C", "2i", 0.4634, 0.3442, 0.9182], ["H", "2i", 0.0296, 0.7787, 1.0068], ["H", "2i", 0.0355, 0.2676, 0.1141], ["H", "2i", 0.1065, 0.3165, 0.9251], ["H", "2i", 0.1639, 0.104, 0.0599], ["H", "2i", 0.3655, 0.324, 0.5256], ["H", "2i", 0.4341, 0.7692, 0.4376], ["H", "2i", 0.4964, 0.1879, 0.4438], ["H", "2i", 0.4964, 0.3922, 0.3812], ["O", "2i", 0.0039, 0.1354, 0.7733], ["O", "2i", 0.1402, 0.5911, 0.2726], ["O", "2i", 0.1642, 0.9913, 0.3976], ["O", "2i", 0.2294, 0.4291, 0.0554], ["O", "2i", 0.2518, 0.0277, 0.5696], ["O", "2i", 0.3321, 0.6253, 0.8929], ["O", "2i", 0.3559, 0.1087, 0.7947], ["O", "2i", 0.4619, 0.1059, 0.2576], ["N", "2i", 0.0307, 0.6584, 0.718], ["N", "2i", 0.0655, 0.7088, 0.3164], ["N", "2i", 0.0688, 0.2266, 0.0242], ["N", "2i", 0.1434, 0.5062, 0.7226], ["N", "2i", 0.1544, 0.0752, 0.4699], ["N", "2i", 0.1665, 0.5058, 0.5808], ["N", "2i", 0.3334, 0.4743, 0.9606], ["N", "2i", 0.3474, 0.8916, 0.1017], ["N", "2i", 0.373, 0.7541, 0.2421], ["N", "2i", 0.4473, 0.9537, 0.834], ["N", "2i", 0.4807, 0.2825, 0.4779], ["N", "2i", 0.4859, 0.6092, 0.2321]], "relaxed_in": "r²SCAN+rVV10", "starting_structure": "a measured one from the Crystallography Open Database"}, "ground_state": {"method": "r²SCAN+rVV10", "program": "dft", "energy_above_hull_meV_per_atom": 581, "magnetic_order": "none"}, "notes_on_the_results": {"notes": ["Electrons, whose edge lies at the zone-boundary point k = (0.5, 0, 0): 3.78 mₑ at 4° from b, 36.2 at 10° from the normal to the ab plane and 100 at 8° from the normal to the bc plane, with a harmonic mean of 9.93. Their density-of-states mass, with all bands and valleys, is 11.7 mₑ. At the edge's own wavevector, the next band lies 0.03 eV higher. Among the states within 0.1 eV of the edge, that vertical distance falls to zero.", "Holes, whose edge lies at the zone-boundary point k = (0, 0, 0.5): 26.6 mₑ at 16° from [1−10], 59 at 13° from [101] and 100 at 9° from [11−1], with a harmonic mean of 46.8. Their density-of-states mass, with all bands and valleys, is 14.7 mₑ. At the edge's own wavevector, the next band lies 0.09 eV lower. Among the states within 0.1 eV of the edge, that vertical distance falls to about 0.02 eV.", "HSE06 puts the valence top at zone-boundary point k = (0.5, 0.5, 0.5), so the holes' masses may differ from these."], "on_the_method": {"known_error": "We have no test on crystals of molecules or on bands as narrow as its electrons' and holes', whose masses depend strongly on the functional, and whose real carriers often hop as small polarons."}}, "run_times": {"this_property": ["r²SCAN+rVV10 single point with band energies, 4 runs (64 atoms, 3×3×3 k-mesh): from 39 s (bands at 61 k-points) to 2.0 min (bands at 320 k-points) on 16 vCPUs (Intel Xeon), summing to 5.5 min.", "BoltzTraP2, band interpolation and Boltzmann transport (64 atoms, 16 bands, 323 irreducible k-points): 4 s on 4 vCPUs (Intel Xeon).", "Together these used 88 vCPU-minutes."]}}